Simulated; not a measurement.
{"formula": "HoIr2", "space_group": "Fd-3m", "property": "relaxed structure and ground state", "method": {"name": "PBE", "program": "VASP 6.6.1", "in_general": "The crystal is relaxed with density functional theory in VASP, a plane-wave PAW code, using PBE, a GGA functional, with spin. DFT starts from a learned potential's guess (PET-MAD or PET-OMat) where that lies near the starting structure, and from the starting structure too where the guess goes far. A few collinear magnetic orders are tried wherever a moment survives, and the relaxation keeps the starting symmetry unless such an order lowers it. All this is at 0 K, for perfectly ordered crystals, without zero-point energy, spin–orbit coupling, a Hubbard U or long-range dispersion forces. VASP gives the energies, forces and stresses, and our own optimiser moves the atoms and the cell, with the stress corrected for the finite cutoff.", "caveats": ["Holding 4f in the core can leave false steps in formation energy against La and Lu, which keep it in the valence. We haven't measured them in PBE. A frozen 4f shell overstates the lanthanides' contraction. In our r²SCAN tests against measured cells, insulators' volumes were typically 2% too large with Pr or Nd and 1 to 2% too small with Dy to Tm, against 0.5% too large with Y, La or Lu.", "Our PAW files hold the 4f electrons of Ho in the core, as those of a trivalent ion, so its 4f moments and levels are left out unless a method treats that shell by name."]}, "notes": ["Ho is calculated as trivalent, with its 4f electrons held in the core, so their moment and levels are left out.", "Holding 4f in the core can leave false steps in formation energy against La and Lu, which keep it in the valence. We haven't measured them in PBE. A frozen 4f shell overstates the lanthanides' contraction. In our r²SCAN tests against measured cells, insulators' volumes were typically 2% too large with Pr or Nd and 1 to 2% too small with Dy to Tm, against 0.5% too large with Y, La or Lu."], "values": {"volume_Å3_per_atom": 17.99, "density_g_per_cm3": 16.91, "formation_energy_eV_per_atom": -0.822, "band_gap_eV": 0.0, "magnetic_order_without_4f_moments": "none"}, "structure": {"origin_choice": 2, "cell": {"a": 7.558}, "sites": [["Ho", "8a", 0.125, 0.125, 0.125], ["Ir", "16d", 0.5, 0.5, 0.5]], "relaxed_in": "PBE", "starting_structure": "a measured one from the Crystallography Open Database", "before_relaxation": {"space_group": "Fd-3m", "origin_choice": 2, "cell": {"a": 7.503}, "sites": [["Ho", "8a", 0.125, 0.125, 0.125], ["Ir", "16d", 0.5, 0.5, 0.5]]}}, "measured": ["Measured at an unlisted temperature: a = 7.503 Å (Felcher and Koehler, Physical Review 131, 1518, 1963; COD 1523599). The relaxed volume is 2.2% larger."], "notes_on_the_results": {"notes": ["Relaxed HoIr₂: space group Fd-3m, 6 atoms in the primitive cell, 17.99 Å³ per atom, 16.91 g/cm³", "Neighbours: Ho has 12 Ir at 3.13 Å and 4 Ho at 3.27 Å. Ir has 6 Ir at 2.67 Å and 6 Ho at 3.13 Å [icosahedron].", "Formation energy: −0.822 eV per atom, from hcp Ho (space group P6_3/mmc) and fcc Ir (space group Fm-3m).", "Magnetism: no moments. No lower state came from starting with parallel or opposed spins. Ho's 4f moment is left out, since its 4f electrons are held in the core.", "Band gap (PBE): none, so it is a metal. The density of states at the Fermi level, averaged over about 0.1 eV, is 0.55 per eV per atom."]}, "run_times": {"this_calculation": ["VASP, PBE single point, 9 runs (6 atoms): from 12 s (6×6×6 k-mesh, light settings) to 1.7 min (6×6×6 k-mesh, spin-polarised, light settings) on 16 vCPUs, summing to 5.7 min.", "The learned potential PET-OMat, finite-difference Hessian to precondition DFT's relaxation (6 atoms): 8 s on 4 vCPUs (Intel Xeon).", "VASP, PBE relaxation (6 atoms, 6×6×6 k-mesh, 2 steps): 24 s on 16 vCPUs (Intel Xeon).", "VASP, PBE single point with band energies (6 atoms, 432 k-points, bands at 45 k-points): 28 s on 16 vCPUs (AMD EPYC).", "Together these used 1.8 vCPU-hours."]}}